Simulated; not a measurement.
{"formula": "Zr3CoNiIrAl3", "space_group": "P-6", "property": "surface energy and work function", "of": {"face": "(1 1 -2 0)", "terminations": ["2 Al, with CoNiIr at 0.87 Å beneath it as cut", "Al, with Zr at 0.26 Å beneath it as cut"]}, "method": {"name": "r²SCAN on a slab", "program": "dft", "known_error": "In our r²SCAN tests on four faces of Fe and Ni, work functions were 0.25 to 1.0 eV too low, and Fe's mean surface energy matched measurement; other magnets' are untested."}, "notes": ["The slab was started in the crystal's magnetic order, and no other was tried at the face.", "The surface stress is rough: in our test on one face of a metal, it went from 0.8 to 1.9 N/m with the mesh and the thickness.", "The moments are sizes, for each element's outermost atoms, however deep those lie. Each is within a sphere whose radius is about 0.4 of its atom's shortest bond, so a change in that bond at the face changes the value by that alone.", "The cut breaks 24.0 Zr–Al (2.97 to 3.06 Å), 4.8 Co–Al (2.70 Å), 4.8 Ir–Al (2.70 Å), 4.8 Zr–Co (2.69 Å), 4.8 Zr–Ir (2.77 Å) and 2.4 Zr–Ni (2.88 Å) bonds per nm², for the two new faces together.", "The slab's two sides differ, so its energy and stress are their means, and any pair of numbers is in the order of the terminations.", "The slab is bare and stoichiometric. A learned potential (PET-OMat) chose its cut and starting positions, from which r²SCAN relaxed it, with its middle held. A reconstruction may have been missed, and no other thickness was tried.", "The values leave out spin–orbit coupling.", "The remaining notes are on the crystal's structure and ground state.", "r²SCAN puts the magnetic metals Cr, Fe and Co too low in energy beside many of their compounds, so one that has been made can seem unstable, most of all where that element is among its competing phases.", "r²SCAN can give a metal moments that are too large, or that the real one lacks, and can choose the wrong order."], "structure": {"cell": {"a": 7.045, "c": 3.413}, "sites": [["Zr", "3j", 0.3245, 0.0706, 0], ["Co", "1b", 0, 0, 0.5], ["Ni", "1c", "1/3", "2/3", 0], ["Ir", "1f", "2/3", "1/3", 0.5], ["Al", "3k", 0.0862, 0.6667, 0.5]], "relaxed_in": "r²SCAN", "starting_structure": "a calculated one from the Open Quantum Materials Database", "slab": {"atoms": 27, "thickness_A": 10.6, "surface_cell": {"a": 3.41, "b": 12.2, "gamma": 90.0}}}, "values": {"mean_surface_energy_J_per_m2": 2.09, "work_function_eV": [4.2, 3.76], "mean_tensile_surface_stress_averaged_over_directions_N_per_m": 1.8, "outer_atoms_move_out_from_slab_middle_A": [{"Al": -0.12}, {"Al": -0.1}], "moment_within_spheres_of_topmost_atoms_μB": [{"Co": 1.48}, {"Co": 0.23}], "their_moment_within_spheres_in_the_crystal_μB": [{"Co": 0.98}, {"Co": 0.98}]}, "ground_state": {"method": "r²SCAN", "program": "dft", "energy_above_hull_meV_per_atom": 17, "magnetic_order": "ferromagnetic"}, "run_times": {"this_property": ["The learned potential PET-OMat, first guess at the structure, which DFT may not use (9 atoms): 7 s on 4 vCPUs (AMD EPYC).", "The learned potential PET-OMat, screening and relaxations of candidate slabs, 3 runs (at most 96 atoms): from 42 s (1 face) to 3.5 min (11 faces) on 16 vCPUs, summing to 5.3 min.", "r²SCAN relaxation in a fixed cell, 4 runs (spin-polarised, cell with vacuum): from 1.7 min (27 atoms, 33 k-points, 9 steps) to 3.8 min (45 atoms, 25 k-points, 6 steps) on 16 vCPUs, summing to 12 min.", "r²SCAN single point, 8 runs (spin-polarised): from 33 s (9 atoms, 1,520 k-points) to 5.6 min (36 atoms, 64 k-points, cell with vacuum) on 16 vCPUs, summing to 16 min.", "Together these used 9.0 vCPU-hours.", "These runs were for 4 cuts of its faces together."]}}